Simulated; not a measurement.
{"step": "H2* + I* → HI* + H*", "face": "HfN(100)", "about": "Part of a network of reactions for the thermal atomic layer deposition of HfN on itself. The slab was cut from the crystal at rev-vdW-DF2's lattice (a = 4.529 Å), and is 6.9 Å thick, with its lowest 50% of atoms held and Hf and N outermost. In rev-vdW-DF2 it had the lowest surface energy of 6 endings with the film's own formula, of 6 low-index faces that aren't polar, each in its smallest cell. In rev-vdW-DF2's tests of this slab with Cl, CO and an adatom, a finer k-mesh than the energies' moved an energy of adsorption by up to 0.02 eV (1.1%), a wider cell (where the site was the same) by 0.01 eV (0.6%), and more held layers by 0.07 eV (3.0%), where the percentages are of those energies' mean size. Its low work function can bring the program's warning of density in the vacuum, but 7.5 Å more vacuum moved the energies of NH₃, NH₂ and Br by at most 0.001 eV (0.1% of their binding). Vibrations are taken on a rigid slab, so by the reduced mass the stretch of a bond to one of its N, other than H's, can be a quarter or more too low.", "method": "Plane-wave PAW DFT in our DFT code. rev-vdW-DF2 made the structures and vibrations, from starts that learned potentials proposed, and r²SCAN+rVV10, optB88-vdW and RPBE are single points on those structures. optB88-vdW is close kin to rev-vdW-DF2, so their agreement shows little, and RPBE has no dispersion, so it binds large fragments too weakly. A star marks what is adsorbed. Each fragment is alone in its cell on a clean face, where a film that grows is crowded and rough. Energies are electronic, with no zero-point energy unless they say so. The slab is Hf40N40, with its lowest 40 atoms held, in a cell of 1.03 nm² by 25 Å, with a dipole correction. Its k-mesh is 2×2 shifted for structures and 3×3 for energies, which are extrapolated from a Gaussian smearing of 0.2 eV. Each energy had a search for lower electronic states. rev-vdW-DF2's also tested for a magnet, and the other methods have spin only where it found one. Wavenumbers are with the slab held still, so by the reduced mass the stretch of a bond to one of its atoms is too low, by up to about half where that atom is much the lighter. Reactants and products are each at their lowest found, and apart, from runs that aren't among those timed here. For a metal complex that any cycle doses, a whole silane, H2, O2, O3 and N2O, that is only among the forms in which it lands from the gas. Atoms count as bonded within 1.22 times the sum of their covalent radii plus 0.1 Å, and hollows of different stacking aren't told apart.", "search": "The learned potential PET-MAD began 36 scans and 80 guesses with the bonds half made, and refined the lowest, which it also tried at 24 other places. Another learned potential climbed from 32 copies of the lowest tops. DFT tried 1 of the lowest paths, and a lower one may exist. Moves between sites and conformers are taken to be faster than the step. One calculator jumped between all these structures, which is the likely cause of any warning on its trajectory's energy.", "known_errors": ["Against 15 barriers of small molecules on Ru, Rh, Ir and NiAl, derived from measurements (three are those of functionals that match molecular beams, one of them RPBE), the mean absolute error was 0.41 eV (46% of the mean size) in rev-vdW-DF2, 0.50 (55%) in r²SCAN+rVV10, 0.35 (39%) in optB88-vdW and 0.16 (18%) in RPBE. On average rev-vdW-DF2 put the 7 from the gas 0.56 eV (77%) too low, the 5 splittings on the surface 0.29 eV (31%) too low and the 3 recombinations 0.28 eV (22%) too high. In rev-vdW-DF2, 29 differences between them of over 0.2 eV (0.87 on average) were 58% off, and 86% had the right sign. So rev-vdW-DF2 missed our pass mark (0.2 eV and 25%, with differences under 50% off and 85% right in sign). RPBE met it. Trends between faces are barely tested. No measured case had a halogen, a precursor or a large ligand, or was on Mo or a silicide.", "A random 162 steps were searched again on PET-MAD alone, about three times as hard and from another seed. In rev-vdW-DF2 its top was over 0.1 eV lower (about 14% of a typical barrier) in 24, and that much higher in 11. Only 10 of the lower ones were converged saddles that lead to the products, and those were at most 0.5 eV lower.", "As a test of the program alone, VASP made r²SCAN+rVV10 single points on the same structures for 1099 steps of smaller fragments without spin. Its barriers differed from our DFT code's by a mean 0.004 eV (0.6% of their mean size), and by at most 0.03."], "outcome": "On the lowest proposed path DFT couldn't converge this step's saddle, so the barrier is only an estimate, which may be too high or too low. The top is no stationary point: DFT relaxed it with its reacting coordinates held where PET-MAD's path was highest, and with springs on any other bond within the adsorbate that was about to part. ", "in_rev-vdW-DF2": {"apart": {"H2*": "H to 1 Hf (×2)", "I*": "I to 1 Hf", "H*": "H to 1 Hf"}, "at_the_top": {"bonds_to_the_slab_Å": {"H2–Hf(s)": [1.91]}, "own_bonds_Å": {"H1–I3": 1.65}, "bader_charge_e": -0.67, "bader_charges_e": {"H1": -0.09, "H2": -0.6, "I3": 0.02}, "work_function_eV": {"clean": 2.87, "with_it": 3.08}, "d_band_centre_of_the_bonded_atoms_when_clean_eV": 1.44, "largest_move_of_a_slab_atom_Å": 0.23, "wavenumbers_cm-1": "32i 21i 51 187 206 444 447 1476 2020", "structure_Å": "H1 0.00 0.00 4.52; H2 -4.20 -2.14 2.00; I3 -0.04 0.38 2.91; Hf(s) -4.23 -2.16 0.09"}}, "notes": ["HI* has no energy, as it relaxed to H* + I*."], "doubts": ["Some of these results are doubtful; see the notes after them."], "notes_on_the_results": {"doubts": ["No minimum was found for HI on this face, so the barrier leaves out the products. With HI as a gas they lie 2.38 eV above the reactants in rev-vdW-DF2, and 0.43 eV above this top, so freeing it takes at least that much more."]}, "run_times": ["a search for a fragment's poses with the learned potential PET-MAD (82 atoms): 147 s on 16 vCPUs (Intel Xeon).", "a search for a step's saddles with the learned potential PET-MAD (83 atoms): 1,558 s on 16 vCPUs (AMD EPYC).", "rev-vdW-DF2 search for a saddle and its ends in our DFT code, with the learned potential PET-MAD choosing the steps, 2 runs (83 atoms): 727 to 3,118 s each on 16 vCPUs (AMD EPYC, Intel Xeon).", "rev-vdW-DF2 relaxation of a slab in our DFT code (80 atoms): 41 s on 16 vCPUs (AMD EPYC).", "rev-vdW-DF2 single point on a slab in our DFT code, with a search for lower electronic states, 3 runs (80 to 83 atoms): 50 to 866 s each on 16 vCPUs (AMD EPYC, Intel Xeon).", "r²SCAN+rVV10 single point on a slab in our DFT code, with a search for lower electronic states, 2 runs (80 to 83 atoms): 185 to 572 s each on 16 vCPUs (AMD EPYC, Intel Xeon).", "optB88-vdW single point on a slab in our DFT code, with a search for lower electronic states, 2 runs (80 to 83 atoms): 60 to 68 s each on 16 vCPUs (AMD EPYC).", "RPBE single point on a slab in our DFT code, with a search for lower electronic states, 2 runs (80 to 83 atoms): 60 to 80 s each on 16 vCPUs (AMD EPYC).", "searches for saddles and their ends with a learned potential, and not DFT (83 atoms): 27 s on one shared H100.", "rev-vdW-DF2 force constants of an adsorbate by finite differences in our DFT code (83 atoms): 561 s on 16 vCPUs (Intel Xeon)."]}